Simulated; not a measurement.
{"formula": "Zr2IrAl3", "space_group": "P6_3/mmc", "property": "electric field gradients and quadrupole couplings", "method": {"name": "r²SCAN", "program": "dft", "known_error": "These runs use the DFT code's usual PAW data, as the ground state did."}, "notes": ["The gradients are for atoms at rest. Vzz is the tensor's principal value of largest size. A coupling is the size of eQVzz/h, for the isotope's tabulated quadrupole moment Q (Stone, IAEA, INDC(NDS)-0833, 2021).", "Spin–orbit coupling is left out, which can move the gradients at and beside Ir. In our tests it moved some heavy elements' by next to nothing, and Bi's in Bi₂Se₃ by over half.", "The gradients are those of the magnetic state, whose order, uneven filling of the orbitals or slight distortion can give a site a gradient or an asymmetry that the structure's symmetry forbids. Where it makes a site's atoms differ, the largest is given. An NQR line leaves out the hyperfine field of that order, which would split it.", "The remaining notes are on the crystal's structure and ground state.", "r²SCAN can give a metal moments that are too large, or that the real one lacks, and can choose the wrong order."], "caution": "Some of these results are doubtful; see the notes after them.", "values": {"sites": {"Zr": {"Vzz_1e21_V_per_m2": 1.48, "asymmetry": 0.0, "isotope": "91Zr", "quadrupole_coupling_size_MHz": 6.3, "highest_NQR_line_MHz": 1.89}, "Ir": {"Vzz_1e21_V_per_m2": 8.36, "asymmetry": 0.0, "Vzz_axis": "along c", "isotope": "191Ir", "quadrupole_coupling_size_MHz": 165, "highest_NQR_line_MHz": 82.5}, "Al": {"Vzz_1e21_V_per_m2": -1.51, "asymmetry": 0.2, "isotope": "27Al", "quadrupole_coupling_size_MHz": 5.36, "highest_NQR_line_MHz": 1.6}}}, "structure": {"cell": {"a": 5.298, "c": 8.409}, "sites": [["Zr", "4f", "1/3", "2/3", 0.0621], ["Ir", "2a", 0, 0, 0], ["Al", "6h", 0.833, 0.666, 0.25]], "relaxed_in": "r²SCAN", "starting_structure": "a calculated one, made by putting other elements into a structure from the Materials Project or the Crystallography Open Database and relaxing it with the learned potential PET-OMat"}, "ground_state": {"method": "r²SCAN", "program": "dft", "energy_above_hull_meV_per_atom": 11, "magnetic_order": "ferromagnetic"}, "notes_on_the_results": {"notes": ["By Löwdin's projections in the DFT code, Ir's d orbitals hold 8.06 electrons, and dxy + dx²−y² − (dxz + dyz)/2 − dz² is −0.05, with z along the axis of Vzz. These counts move charge from anions to cations, so they compare only between sites with like neighbours, and to about 0.03 electron. A positive imbalance makes Vzz more positive, but uneven p orbitals, which aren't counted, often outweigh it.", "The gradient at Ir is less sure than the known error says.", "At Zr and Al, a coarser mesh of k-points may change the gradient by up to a quarter, or by 0.04 × 10²¹ V/m² where it is small."]}, "run_times": {"this_property": ["r²SCAN single point with electric field gradients (12 atoms, 1,152 k-points, spin-polarised): 98 s on 4 vCPUs (Intel Xeon).", "r²SCAN single point with electric field gradients on a coarser k-mesh as a check (12 atoms, 600 k-points, spin-polarised): 53 s on 4 vCPUs (Intel Xeon).", "r²SCAN single point (12 atoms, 864 k-points, spin-polarised): 29 s on 16 vCPUs (AMD EPYC).", "Together these used 18 vCPU-minutes."]}}